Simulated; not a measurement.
{"formula": "Li5VO4F", "space_group": "Cc", "property": "band gap", "method": {"name": "HSE06, without phonons or spin–orbit coupling", "program": "dft", "known_error": "In our tests on seven magnetic oxides of Ti or V, HSE06's gap was 0.9 to 2.2 eV wider than the measured one."}, "notes": ["The least direct gap is taken within one spin.", "Excitations within a partly filled d shell can absorb light far below this gap.", "Coordinates of k are in the reciprocal axes of the conventional cell.", "The remaining notes are on the crystal's structure and ground state.", "r²SCAN+U can choose the wrong magnetic order, or give one to a crystal that really has none.", "A U can give moments to a compound with one d electron that really has none, as it does the metal SrVO₃, and VO₂, whose ions really pair."], "caution": "The crystal's structure or ground state is in some doubt; see the notes after the results.", "structure": {"cell": {"a": 5.672, "b": 8.826, "c": 8.794, "beta": 102.08}, "sites": [["Li", "4a", 0, 0.1188, 0], ["Li", "4a", 0.048, 0.3445, 0.4897], ["Li", "4a", 0.1611, 0.1685, 0.2995], ["Li", "4a", 0.3002, 0.3366, 0.1172], ["Li", "4a", 0.3493, 0.1187, 0.6095], ["V", "4a", 0.1307, 0.409, 0.7855], ["O", "4a", 0.0278, 0.3404, 0.9487], ["O", "4a", 0.183, 0.3887, 0.3083], ["O", "4a", 0.3239, 0.3387, 0.6665], ["O", "4a", 0.3461, 0.1095, 0.1391], ["F", "4a", 0.0194, 0.1171, 0.4824]], "relaxed_in": "r²SCAN+U (U = 1 eV on V)", "starting_structure": "a calculated one from the Materials Project"}, "values": {"band_gap_eV": 3.0, "gap_type": "indirect", "valence_top_at": "zone-boundary point k = (0.5, 0.5, −0.5)", "conduction_bottom_at": "Γ", "least_direct_gap_eV": 3.1, "least_direct_gap_at": "zone-boundary point k = (0, 1, 0)", "sizes_of_the_largest_moments_within_atomic_spheres_μB": {"V": 0.72}}, "ground_state": {"method": "r²SCAN+U", "program": "dft", "energy_above_hull_meV_per_atom": 57, "band_gap_eV": 1.34, "magnetic_order": "ferromagnetic", "kind_of_order_is_decided_in_this_method": false}, "notes_on_the_results": {"notes": ["Both edges belong to the majority spin.", "The remaining notes are on the crystal's structure and ground state.", "The magnetic order is undecided, since the lowest states are too close to rank with confidence.", "The gap depends on the order: in r²SCAN+U and on the same k-points, another state, with opposed spins and no net moment, has a gap that is 0.09 eV wider."]}, "run_times": {"this_property": ["HSE06 single point with band energies (22 atoms, 45 k-points, bands at 5 k-points, spin-polarised): 2.3 min on 16 vCPUs (Intel Xeon)."]}}